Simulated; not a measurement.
{"formula": "Sn(SCN)F", "space_group": "Pnma", "property": "surface energy and band edges", "of": {"face": "(0 1 0)", "termination": "SnSCNF, with SnSCNF at 2.15 Å beneath it as cut"}, "method": {"name": "r²SCAN+rVV10 on a slab, with HSE06 for the band edges that are marked so", "program": "dft", "known_error": "In our tests on ten faces, ionisation energies were on average 0.4 eV off in HSE06 and 0.8 in r²SCAN, and up to 1.1 and 1.7 too low (MgO), and seven faces' affinities 0.3 and 0.4 eV off on average, and up to 0.9 and 1.2; the surface energy is untested."}, "notes": ["Layers, chains or molecules can stay where the learned potential left them, with forces under the limit, so the outer atoms' moves are unsure.", "The cut breaks 4.4 Sn–F (2.36 Å) bonds per nm², for the two new faces together.", "The slab is bare and stoichiometric. A learned potential (PET-OMat) chose its cut and starting positions, from which r²SCAN+rVV10 relaxed it, with its middle held. A reconstruction may have been missed.", "The values leave out spin–orbit coupling.", "The remaining notes are on the crystal's structure and ground state.", "The gap in r²SCAN+rVV10 is typically 20 to 30% too narrow, by our tests."], "structure": {"cell": {"a": 7.601, "b": 4.292, "c": 11.903}, "sites": [["Sn", "4c", 0.1329, 0.25, 0.1013], ["C", "4c", 0.4314, 0.25, 0.8929], ["N", "4c", 0.3145, 0.25, 0.9575], ["S", "4c", 0.0862, 0.25, 0.7002], ["F", "4c", 0.4215, 0.25, 0.5272]], "relaxed_in": "r²SCAN+rVV10", "starting_structure": "a calculated one from the Materials Project", "slab": {"atoms": 100, "thickness_A": 21.5, "surface_cell": {"a": 7.6, "b": 11.9, "gamma": 90.0}}}, "values": {"surface_energy_J_per_m2": 0.22, "ionisation_energy_eV": 5.7, "electron_affinity_eV": 2.74, "ionisation_energy_hse06_eV": 6.0, "electron_affinity_hse06_eV": 2.44, "gap_at_face_eV": 2.96, "tensile_surface_stress_averaged_over_directions_N_per_m": 0.0, "outer_atoms_move_out_from_slab_middle_A": {"Sn": -0.16, "C": -0.15, "N": -0.29, "S": 0.03, "F": -0.01}}, "ground_state": {"method": "r²SCAN+rVV10", "program": "dft", "energy_above_hull_meV_per_atom": 247, "magnetic_order": "none"}, "notes_on_the_results": {"notes": ["Another cut of this face gives 0.23 J/m²."]}, "run_times": {"this_property": ["The learned potential PET-OMat, first guess at the structure, which DFT may not use (20 atoms): 9 s on 4 vCPUs (Intel Xeon).", "The learned potential PET-OMat, screening and relaxations of candidate slabs, 3 runs (at most 128 atoms): from 2.0 min (1 face) to 9.6 min (13 faces) on 16 vCPUs (AMD EPYC), summing to 14 min.", "r²SCAN+rVV10 relaxation in a fixed cell (20 atoms, 12 k-points, cell with vacuum, 7 steps): 49 s on 4 vCPUs (Intel Xeon 6975P-C).", "r²SCAN+rVV10 relaxation in a fixed cell, 9 runs (cell with vacuum): from 17 s (40 atoms, 12 k-points, 7 steps) to 2.1 min (100 atoms, 6 k-points, 8 steps) on 16 vCPUs, summing to 11 min.", "r²SCAN+rVV10 single point, 5 runs (20 atoms): from 12 s (45 k-points) to 21 s (15 k-points, cell with vacuum) on 4 vCPUs (Intel Xeon), summing to 87 s.", "r²SCAN+rVV10 single point, 13 runs (cell with vacuum): from 9 s (60 atoms, 2 k-points) to 49 s (100 atoms, 6 k-points) on 16 vCPUs, summing to 5.3 min.", "r²SCAN+rVV10 single point with band energies, 5 runs (cell with vacuum): from 40 s to 1.8 min (both of those: 100 atoms, 6 k-points, bands at 14 k-points) on 16 vCPUs, summing to 5.8 min.", "r²SCAN+rVV10 single point with band energies, 2 runs (20 atoms, 30 k-points, bands at 1 k-point): 13 to 14 s each on 4 vCPUs (Intel Xeon).", "HSE06 single point with band energies (20 atoms, 30 k-points, bands at 3 k-points): 31 s on 16 vCPUs (Intel Xeon).", "HSE06 single point, 5 runs (cell with vacuum): from 9 s (20 atoms, 6 k-points) to 94 s (60 atoms, 2 k-points) on 16 vCPUs, summing to 3.9 min.", "Together these used 11 vCPU-hours.", "These runs were for 5 cuts of its faces together."]}}